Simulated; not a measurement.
{"formula": "La2Pt6Sb", "space_group": "C2/m", "property": "electric field gradients and quadrupole couplings", "method": {"name": "r²SCAN", "program": "dft", "known_error": "These runs use's own PAW data, which differ from the ground state's."}, "notes": ["The gradients are for atoms at rest. Vzz is the tensor's principal value of largest size. A coupling is the size of eQVzz/h, for the isotope's tabulated quadrupole moment Q (Stone, IAEA, INDC(NDS)-0833, 2021). A site's number counts its element's sites in the structure's order.", "Spin–orbit coupling is left out, which can move the gradients at and beside Pt and Sb. In our tests it moved some heavy elements' by next to nothing, and Bi's in Bi₂Se₃ by over half."], "caution": "Some of these results are doubtful; see the notes after them.", "structure": {"cell": {"a": 10.009, "b": 5.752, "c": 6.465, "beta": 103.58}, "sites": [["La", "4i", 0.363, 0, 0.1638], ["Pt", "4i", 0.12, 0, 0.6794], ["Pt", "8j", 0.1426, 0.2586, 0.3184], ["Sb", "2a", 0, 0, 0]], "relaxed_in": "r²SCAN", "starting_structure": "a calculated one from the Alexandria database"}, "values": {"sites": {"La": {"Vzz_1e21_V_per_m2": 3.89, "asymmetry": 0.42, "isotope": "139La", "quadrupole_coupling_size_MHz": 19.4, "highest_NQR_line_MHz": 4.07}, "Pt1": {"Vzz_1e21_V_per_m2": 15.6, "asymmetry": 0.48, "Vzz_axis": "along b"}, "Pt2": {"Vzz_1e21_V_per_m2": 22.8, "asymmetry": 0.46, "Vzz_axis": "at 76° to its shortest bond (to Sb)"}, "Sb": {"Vzz_1e21_V_per_m2": 3.39, "asymmetry": 0.62, "isotope": "121Sb", "quadrupole_coupling_size_MHz": 44.5, "highest_NQR_line_MHz": 12.5}}}, "ground_state": {"method": "r²SCAN", "program": "dft", "energy_above_hull_meV_per_atom": 48, "magnetic_order": "none"}, "notes_on_the_results": {"notes": ["By Löwdin's projections in the DFT code, Pt1's d orbitals hold 9.03 electrons, and dxy + dx²−y² − (dxz + dyz)/2 − dz² is −0.05, with z along the axis of Vzz; Pt2's d orbitals hold 9.03 electrons, and dxy + dx²−y² − (dxz + dyz)/2 − dz² is −0.06, with z along the axis of Vzz. These counts move charge from anions to cations, so they compare only between sites with like neighbours, and to about 0.03 electron. A positive imbalance makes Vzz more positive, but uneven p orbitals, which aren't counted, often outweigh it.", "The gradient at Pt1 and Pt2 is what is left of large parts that cancel.", "At La and Sb, a coarser mesh of k-points may change the gradient by up to a quarter, or by 0.04 × 10²¹ V/m² where it is small.", "We haven't compared a gradient at Pt1 and Pt2 with measurement, so the known error doesn't cover it."]}, "run_times": {"this_property": ["r²SCAN single point with electric field gradients (9 atoms, 2,156 k-points): 65 s on 16 vCPUs (Intel Xeon).", "r²SCAN single point with electric field gradients on a coarser k-mesh as a check (9 atoms, 1,080 k-points): 79 s on 4 vCPUs (Intel Xeon).", "r²SCAN single point (9 atoms, 480 k-points): 16 s on 16 vCPUs (AMD EPYC).", "Together these used 27 vCPU-minutes."]}}